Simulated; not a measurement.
{"formula": "SrAgBi", "space_group": "Pnma", "property": "optical response and colour of a metal", "method": {"name": "r²SCAN+rVV10", "program": "dft", "known_error": "In our tests on 21 metals, its reflectance near 633 nm missed the measured one by 4 percentage points in the median, but by 19 to 28 in copper, TiN and AuAl₂, and in an earlier test by 38 in VN."}, "notes": ["The spectrum is that of independent particles, without local fields or spin–orbit coupling. The free electrons' damping isn't calculated, but taken as 0.1 eV. The transitions between bands are smeared by 0.1 eV, and their lifetimes, which would smooth peaks and dips, are left out.", "A reflectance is a flat surface's at normal incidence, and the colour is that of its mirror reflection in daylight. They and ε are means over polarisations. The film is free-standing and has that mean ε, and the sunlight is AM1.5G. The sphere is far smaller than the wavelength, and a value for a range is a mean over photon energy.", "r²SCAN+rVV10 puts the filled d bands of Ag too high, so any transitions from them begin too low, in a true metal by some tenths of an eV."], "caution": "Some of these results are doubtful; see the notes after them.", "values": {"unscreened_plasma_energy_of_free_electrons_eV": null, "polarisation_of_plasmon_and_onset": "none, as they are those of the mean ε", "lowest_plasmon_eV": null, "interband_onset_eV": null, "reflectance_percent": {"450 nm": 55, "550 nm": 50, "633 nm": 47, "650 nm": 46}, "permittivity_at_633_nm": {"ε1": 21, "ε2": 15}, "interband_ε2": {"0.5 eV": 5.1, "0.75 eV": 5.2, "1 eV": 5.8, "1.25 eV": 7.6, "1.5 eV": 9.3, "2 eV": 17, "3 eV": 17, "5 eV": 5.0}, "colour_CIELAB": {"L*": 76, "a*": -1, "b*": -5, "C*": 5}, "sunlight_absorbed_by_an_opaque_piece_percent": 54, "daylight_through_a_10_nm_film_percent": 19, "width_of_hyperbolic_range_eV": 0.0, "absorption_of_a_small_sphere_in_water_um2_per_um3": {"400 to 700 nm": 9.3, "700 to 1350 nm": 2.0}, "mean_interband_ε2_from_800_to_2500_nm": 6.6}, "structure": {"cell": {"a": 8.206, "b": 4.921, "c": 8.519}, "sites": [["Sr", "4c", 0.0019, 0.25, 0.2141], ["Ag", "4c", 0.1866, 0.25, 0.5812], ["Bi", "4c", 0.279, 0.25, 0.9084]], "relaxed_in": "r²SCAN+rVV10", "starting_structure": "a calculated one from the Alexandria database"}, "ground_state": {"method": "r²SCAN+rVV10", "program": "dft", "energy_above_hull_meV_per_atom": 6, "magnetic_order": "none"}, "notes_on_the_results": {"notes": ["In this method it is a semimetal, whose few free carriers depend on how the Fermi level is smeared. Their plasma energy comes out about 0.2 eV (0.1 along a, 0.2 along b and 0.2 along c), which is too rough to count as a value, and the plasmon gets none either.", "Up to 8 eV, the mean ε₂ of the transitions between bands has a local peak of 25 at 2.5 eV. It is already over 1 at 0.3 eV, the lowest energy that is looked at, so no onset is given.", "The absorption of a small sphere of it in water has no strong, clear peak between 0.5 and 5 eV, but rises to 90 μm² per μm³ by 5 eV. The sphere's plasmon needs ε₁ near −3.5 and a small ε₂.", "From 5.02 eV to 5.32 eV, ε₁ is negative for one polarisation and positive for another, and that is the widest of several such stretches. But to count as hyperbolic it has to be larger in size than ε₂ in both, and no such range is 0.05 eV wide. Within that stretch it comes nearest at 5.16 eV, where ε is 0.58 + 4.9i along a, −1.9 + 5.4i along b and −2.2 + 4.5i along c.", "The remaining notes are on the crystal's structure and ground state.", "Started from a learned potential's guess instead, DFT relaxes the crystal into another form, with space group P6_3/mmc and 29.54 Å³ per atom, which is 6 meV per atom lower.", "The crystal lies 6 meV per atom above another structure of this formula, a measured one (COD 1509243) in space group P6_3/mmc.", "The ground state's bands, in r²SCAN+rVV10, touch or overlap only slightly, and that functional can close a real gap.", "Spin–orbit coupling takes the ground state's density of states at the Fermi level from 0.01 to 0.05 per eV per atom."]}, "run_times": {"this_property": ["r²SCAN+rVV10 single point with independent-particle optics (12 atoms, 90 k-points, 45-point k-mesh for the optics, 202 bands, k·p interpolation between the k-points): 82 s on 4 vCPUs (AMD EPYC)."]}}